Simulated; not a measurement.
{"formula": "CaHBr", "space_group": "P4/nmm", "property": "relaxed structure and formation energy", "method": {"name": "r²SCAN+rVV10", "program": "dft", "known_error": "On layered crystals in our tests, it missed measured formation enthalpies by 0.08 eV per atom and volumes by 1.9% on average. Its competing phases and elements may have used one too. Put on one zero, their energies agreed within 0.13 meV per atom in nine of ten, but about one magnetic run in fifty ended in another state."}, "notes": ["The hull is built from a list of measured and predicted phases of these elements, in the same method. Most of those were relaxed by a learned potential and then loosely by DFT, which in a few left the potential's cell as it was.", "The formation energy leaves out zero-point energy, which matters with so much hydrogen.", "The formation energy is relative to fcc Ca, H₂ molecules and solid Br₂.", "Our list of phases has no other structure of this formula, so none was compared.", "The gap in r²SCAN+rVV10 is typically 20 to 30% too narrow, by our tests."], "values": {"formation_energy_eV_per_atom": -1.551, "energy_above_hull_meV_per_atom": 0, "cohesive_energy_eV_per_atom": 3.56, "band_gap_eV": 4.42, "gap_is_direct": true, "least_direct_gap_eV": 4.42, "density_g_per_cm3": 3.47, "volume_Å3_per_atom": 19.28, "magnetic_order": "none", "dimensions_of_bonding": 2, "is_polar": false, "nearest_neighbours_Å": {"Ca–H": 2.31, "Ca–Br": 3.01}, "neighbours": {"Ca": "4 H at 2.31 Å and 4 Br at 3.01 Å [CaH₄Br₄ square antiprism]", "H": "4 Ca at 2.31 Å", "Br": "4 Ca at 3.01 Å"}, "shortest_distances_of_other_pairs_Å": {"Ca–Ca": 3.74}, "lowest_mixture_of_other_formulas": [{"formula": "Ca2H3Br", "space_group": "P-3m1", "share_of_atoms": 0.667, "formation_energy_eV_per_atom": -1.114, "structure_is_from": "the Materials Project"}, {"formula": "CaBr2", "space_group": "R-3m", "share_of_atoms": 0.333, "formation_energy_eV_per_atom": -2.298, "structure_is_from": "Alexandria"}], "energy_above_that_mixture_meV_per_atom": -42}, "measured": ["Measured at an unlisted temperature: a = 3.858 Å and c = 7.911 Å (Wyckoff, Crystal Structures, volume 1, 1963; COD 9009166). The relaxed volume is 1.8% smaller. In the measured cell, the relaxed fractional coordinates put every atom within 0.19 Å of its measured place.", "Measured: density 3.41 g/cm³ (PbFCl type).", "Measured: density 3.38 g/cm³ (PbClF type, 298 K).", "Measured: volume 19.62 Å³/atom (diffraction)."], "structure": {"origin_choice": 2, "cell": {"a": 3.834, "c": 7.868}, "sites": [["Ca", "2c", 0.25, 0.25, 0.1638], ["H", "2a", 0.75, 0.25, 0], ["Br", "2c", 0.25, 0.25, 0.6699]], "relaxed_in": "r²SCAN+rVV10", "before_relaxation": {"source": "a measured one from the Crystallography Open Database", "space_group": "P4/nmm", "origin_choice": 2, "cell": {"a": 3.858, "c": 7.911}, "sites": [["Ca", "2c", 0.25, 0.25, 0.14], ["H", "2a", 0.75, 0.25, 0], ["Br", "2c", 0.25, 0.25, 0.67]]}}, "notes_on_the_results": {"notes": ["DFT reaches this structure both by itself and after a learned potential has taken the relaxation's first steps. No distortion of lower symmetry was looked for, except any that an order of spins or orbitals brings, so the crystal may be unstable against one.", "Through its 4 H and 4 Br, Ca shares faces with 4 Ca, edges with 4 Ca, and corners with 4 Ca.", "The strongest bonds, judged by their lengths, form layers, and the shortest contact between those is Br–Br at 3.81 Å.", "The CaBr₂ in the mixture lies 7 meV per atom below a measured form, which is in space group Pnnm (COD 4031227).", "The relaxed crystal is itself among the listed phases, one from the Materials Project, and the Materials Project or the COD lists a sample in its space group.", "No moments survive from a start with parallel spins.", "The band gap is direct, at Z."]}, "run_times": {"relaxation_and_ground_state": ["r²SCAN+rVV10 single point, 2 runs (6 atoms, 72 k-points, spin-polarised): 5 to 7 s each on 4 vCPUs.", "r²SCAN+rVV10 relaxation, 4 runs (6 atoms): from 6 s (75 k-points, 5 steps) to 10 s (72 k-points, 7 steps) on 4 vCPUs (AMD EPYC), summing to 31 s.", "r²SCAN+rVV10 single point with band energies, 2 runs (6 atoms, 72 k-points): 5 s (bands at 17 k-points) and 7 s (bands at 71 k-points) on 4 vCPUs (AMD EPYC).", "Together these used 3.7 vCPU-minutes."]}}